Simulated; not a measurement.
{"property": "capture of carriers at a defect's level", "host": "silicon", "formula": "Si", "space_group": "Fd-3m", "defect": "Se on a site of Si next to Se on a site of Si", "symbol": "Se_Si–Se_Si", "level": "(+2/+1)", "series": ["Capture at the levels of Se_Si–Se_Si in silicon", "Capture at the (+2/+1) level of Se_Si in silicon, alone and with a neighbouring defect"], "method": "Every value is calculated by DFT, and not measured, in our plane-wave PAW DFT code. Each is under its method's name: the screened hybrid HSE06; DD-r²SCAN, which is r²SCAN with a share of 1/ε∞ = 0.089 of unscreened exact exchange; the middle-range hybrid HISS; or plain r²SCAN, whose gap is too narrow. The cell has 216 sites, on r²SCAN's lattice, with a shifted 2×2×2 k-mesh and smooth cutoffs centred on 300 eV (HSE06 and HISS) and 450 eV (DD-r²SCAN and r²SCAN). Each charge's start came from a search of many sites, shapes and spins in r²SCAN and HSE06, on an earlier build. HSE06 relaxed those starts. To find two states that a downhill path joins, one charge's structure is then given the other charge and relaxed. Each method relaxed both states at those spins, and followed each along the line through the minima, with closed shells kept unpolarised. Lower electronic states were searched for at both minima's structures, and not at the other points. The points take a looser SCF tolerance than the default, which moved a test's energy by under 0.2 meV. Where the carrier leaves its orbital on the defect, the difference of the two curves is extended as a straight line. Levels have Kumagai and Oba's correction (Phys. Rev. B 89, 195205), and count from that method's own band edges. Cross-sections follow Alkauskas, Yan and Van de Walle (Phys. Rev. B 90, 075202), on each method's anharmonic curves. All take HSE06's electron–phonon coupling with the bands within 26 meV of the edge, uncorrected for the cell's charge, and a point charge's Sommerfeld factor at HSE06's harmonic mean mass. That analysis is by our own code. There is no spin–orbit coupling, dispersion term, vibrational entropy or narrowing of the gap by vibrations.", "lab_check": {"result": "This kind missed most of the marks that were set before it was compared with measurements. Only its levels passed. The figures are HSE06's, mostly for Si, Ge and GaN, and no gate oxide or silicon nitride was checked.", "levels": "Passed in HSE06 and DD-r²SCAN, and missed in the other two. 55 of 57 were found, and missed by 0.13 eV on average (10% of the gap), and by up to 0.67. DD-r²SCAN's missed by 0.13, HISS's by 0.18 and r²SCAN's by 0.28. Differences within a host missed by 0.14 eV, which is 90% of their mean size, though those over 0.2 eV had the right sign in 93% of pairs. The only three in oxides (Ga₂O₃ and ZnO) were all about 0.4 eV too shallow (34 to 71% of their depth). HSE06's gaps of GaN and AlN are 8% too narrow, and the other hybrids' 5 to 16% too wide. Oxides' gaps may be further off.", "relaxation_energies": "Missed. 20 were too large by 0.17 eV on average (53% of the measured mean), as an offset and not a factor, and the other hybrids' were larger still. In GaN about 0.07 eV of that comes from how the measured ones are defined. Changes within a host were good to 28%, and those over 0.1 eV had the right sign in 96% of pairs. Ten phonon energies were 37% too low, largely as they leave out the ions beyond the cell.", "light": "Missed. All 16 energies were too low, by 0.45 eV on average (17%; DD-r²SCAN's missed by 12% and HISS's by 11%) and by up to 1.3 in ZnO, though changes over 0.2 eV within a host all had the right sign. Ten widths in GaN were within 11% on average, but their order was unreliable.", "cross_sections": "Missed badly. 30 of 44 got a value. The 16 that release under three times their relaxation energy were off by a median factor of 10, and by up to 10⁵. The other 14 were off by a median factor of about 6,000, and by up to 10¹⁰ or more, nearly all too low, as were all 7 at attractive centres.", "barriers": "Missed. The cross-sections' own had a value for only 11, which missed by 0.02 eV on average, or as much as their size. Of the 16 classical barriers on the curves, 8 were under 0.1 eV, and the rest were 0.12 to 2.3 eV. So a high barrier or a small cross-section here doesn't show that the real capture is slow."}, "known_error": "A random sample, of 69 levels of 25 defects, was repeated in HSE06 in a cell about twice as large, at one k-point. In gaps over 2 eV the levels moved by 0.3% of the gap on average, the relaxation energies by 1.5% of their mean and the barriers by 5% of theirs. In narrower gaps those were 1.3%, 7% and 27%, the last mostly in a few cases. Cross-sections typically moved under twofold, but at worst by over 10⁵ (in Ge). By the later, fuller set of those repeats, about one in nine distances between the minima, and one in seven Huang–Rhys factors, moved by 10% or more. Searching 26 crossings in all coordinates changed their barriers by about 20% of their mean, and lowered 5 by over 0.1 eV. In a small cell, VASP's HSE06 repeated 172 sums of the two relaxation energies to 0.3% of their mean in the wider gaps, and to 0.5% in the narrower. In one more it ended in another electronic state, and was 55% higher. A barrier that rests on an extended curve is rough. Searching 61 defects again, with three times the random moves, found a lower state at 7 of their 183 stable charges (4%).", "definitions": "Q is the mass-weighted distance along the straight line from the higher charge's minimum (x = 0) to the lower's (x = 1). A charge's relaxation energy is its energy at the other's structure above its own minimum. Its phonon energy is from the cell's curvature along Q about that minimum, and its Huang–Rhys factor counts the phonons in its relaxation. A barrier on the curves is the least classical energy at which the two states meet, with the carrier at its band's edge. Tunnelling or a crossing off the line can make a real activation energy far lower, and a repulsive centre's field adds to it. Marcus's is (released − λ)²/4λ, for the mean relaxation energy λ, where the two are within twofold. A capture is inverted if it releases more than the final charge's relaxation energy. Light's energies are vertical ones, between the level and that band's edge. They're given where they lie in the gap and both charges keep the carrier on the defect, and don't show that it glows. A width is at half height, for a Gaussian. It takes one vibration along the line for all those in the cell, and so is narrower than they would give wherever soft and stiff ones both take part. A cross-section is for direct capture by many phonons alone, into one final structure, and is the coefficient over √(3kT/m), with the density-of-states mass. It leaves out capture through excited or hydrogen-like states, other vibrations, Auger capture and light, so a real one can be far larger. The carrier is taken to be in its band, though many oxides trap holes by themselves. A host's atom between the sites, with an empty site beside it, has sometimes just swung aside by about 1 Å, with its bonds whole. A small v is a vacancy.", "band_gap_eV": {"HSE06": 1.14, "DD-r²SCAN": 1.15, "HISS": 1.42, "r²SCAN": 0.77}, "level_above_valence_band_eV": {"HSE06": 0.76, "DD-r²SCAN": 0.69, "HISS": 1.04, "r²SCAN": 0.41}, "distance_between_the_minima_u½Å": {"HSE06": 0.61, "DD-r²SCAN": 0.64, "HISS": 0.57, "r²SCAN": 0.59}, "longest_move_of_an_atom_Å": {"HSE06": 0.03, "DD-r²SCAN": 0.03, "HISS": 0.03, "r²SCAN": 0.03}, "states": [{"charge": 2, "net_spin_μB": 0, "structure_in_HSE06": "One Se lies 0.38 Å from a 4-fold site of Si, with 3 Si at 2.39 Å. One Se lies 0.39 Å from a 4-fold site of Si, with 3 Si at 2.39 Å. Those two atoms are 3.13 Å apart.", "relaxation_energy_eV": {"HSE06": 0.02, "DD-r²SCAN": 0.03, "HISS": 0.02, "r²SCAN": 0.02}, "phonon_energy_meV": {"HSE06": 23, "DD-r²SCAN": 23, "HISS": 25, "r²SCAN": 23}, "Huang_Rhys_factor": {"HSE06": 1.0, "DD-r²SCAN": 1.1, "HISS": 0.95, "r²SCAN": 0.95}}, {"charge": 1, "net_spin_μB": 1, "structure_in_HSE06": "One Se lies 0.39 Å from a 4-fold site of Si, with 3 Si at 2.40 Å. One Se lies 0.40 Å from a 4-fold site of Si, with 3 Si at 2.40 Å. Those two atoms are 3.15 Å apart.", "relaxation_energy_eV": {"HSE06": 0.02, "DD-r²SCAN": 0.03, "HISS": 0.02, "r²SCAN": 0.02}, "phonon_energy_meV": {"HSE06": 23, "DD-r²SCAN": 23, "HISS": 24, "r²SCAN": 23}, "Huang_Rhys_factor": {"HSE06": 0.99, "DD-r²SCAN": 1.1, "HISS": 0.93, "r²SCAN": 0.93}}], "electron_capture": {"reaction": "Se_Si–Se_Si(+2) + e⁻ → Se_Si–Se_Si(+1)", "centre": "attractive", "energy_released_eV": {"HSE06": 0.38, "DD-r²SCAN": 0.46, "HISS": 0.38, "r²SCAN": 0.37}, "barrier_rests_on_an_extended_curve_in": "HSE06, DD-r²SCAN, HISS and r²SCAN", "barrier_on_the_curves_eV": {"HSE06": 2.3, "DD-r²SCAN": "over 2.5", "HISS": "1.6 to 2.3, by where the extension begins", "r²SCAN": 2.26}, "Marcus's_barrier_eV": {"HSE06": 1.39, "DD-r²SCAN": 1.86, "HISS": 1.41, "r²SCAN": 1.37}, "emitted_light_eV": {"HSE06": 0.36, "DD-r²SCAN": 0.44, "HISS": 0.36, "r²SCAN": 0.34}, "its_width_at_0_K_eV": {"HSE06": 0.05, "DD-r²SCAN": 0.06, "HISS": 0.05, "r²SCAN": 0.05}, "absorbed_light_that_frees_the_carrier_eV": {"HSE06": 0.4, "DD-r²SCAN": 0.49, "HISS": 0.41, "r²SCAN": 0.39}, "no_cross_section": "No usable electron–phonon coupling was obtained."}, "hole_capture": {"reaction": "Se_Si–Se_Si(+1) + h⁺ → Se_Si–Se_Si(+2)", "centre": "repulsive", "energy_released_eV": {"HSE06": 0.76, "DD-r²SCAN": 0.69, "HISS": 1.04, "r²SCAN": 0.41}, "barrier_on_the_curves_eV": {"HSE06": "over 2.5", "DD-r²SCAN": "over 2.5", "HISS": "over 2.5", "r²SCAN": 1.54}, "Marcus's_barrier_eV": {"HSE06": "over 2.5", "DD-r²SCAN": "over 2.5", "HISS": "over 2.5", "r²SCAN": 1.73}, "emitted_light_eV": {"HSE06": 0.73, "DD-r²SCAN": 0.66, "HISS": 1.01, "r²SCAN": 0.39}, "its_width_at_0_K_eV": {"HSE06": 0.06, "DD-r²SCAN": 0.06, "HISS": 0.06, "r²SCAN": 0.05}, "absorbed_light_that_frees_the_carrier_eV": {"HSE06": 0.78, "DD-r²SCAN": 0.71, "HISS": 1.06, "r²SCAN": 0.43}, "doubts_on_the_cross_section": "In HSE06 the capture releases over three times its relaxation energy, where one vibration gives far too little, and other routes usually take over.", "direct_multiphonon_cross_section_at_300_K_cm²": {"HSE06": "under 1e-24", "DD-r²SCAN": "under 1e-24", "HISS": "under 1e-24", "r²SCAN": "under 1e-24"}, "in_HSE06": {"coupling_eV_per_u½Å": 0.0051, "coupling_taken_at": "Se_Si–Se_Si(+2)", "Sommerfeld_factor_at_300_K": 0.042}}, "agreement_between_methods": {"the_level_lies": {"in the gap's upper half": "HSE06, DD-r²SCAN, HISS and r²SCAN"}, "the_lower_barrier_on_the_curves_is": {"the electron's": "HSE06", "neither, within 0.05 eV or both too high": "DD-r²SCAN", "the hole's": "r²SCAN"}, "the_electron's_capture_is": {"inverted": "HSE06, DD-r²SCAN, HISS and r²SCAN"}, "the_hole's_capture_is": {"inverted": "HSE06, DD-r²SCAN, HISS and r²SCAN"}, "range_of_λ_among_the_hybrids_as_percent_of_its_mean": 11}, "atoms_in_HSE06": {"orbital_that_takes_the_carrier": "By Löwdin's projections at x = 0.5 and one k-point, which can make like atoms differ, it has 6% on Si2 (mostly p), 6% on Si3 (mostly p), 6% on Si6 (mostly p) and 6% on Si4 (mostly p), and 22% on the half of the atoms that is furthest from the defect.", "bonds_and_near_distances_that_change_most_Å_from_+2_to_+1": ["Si2–Si10 2.362 → 2.350", "Si2–Si8 2.362 → 2.350", "Si1–Si9 2.362 → 2.350", "Si3–Si11 2.362 → 2.351", "Si3–Si12 2.362 → 2.350", "Si1–Si7 2.362 → 2.351"], "columns": "atom | place at x = 0, in Å from the defect's middle | move to x = 1, in Å | moments at x = 0 and 1, in μB", "nearest_atoms": ["Se1 | -0.90 0.90 0.90 | -0.01 0.01 0.01 | 0.00 0.03", "Se2 | 0.90 -0.90 -0.90 | 0.01 -0.01 -0.01 | 0.00 0.03", "Si1 | 2.17 -2.17 0.68 | -0.01 0.00 0.03 | 0.00 0.05", "Si2 | 2.17 0.68 -2.17 | 0.00 0.03 0.00 | 0.00 0.05", "Si3 | -0.68 -2.17 -2.17 | -0.03 0.00 0.00 | 0.00 0.05", "Si4 | 0.67 2.17 2.17 | 0.03 0.00 0.00 | 0.00 0.05", "Si5 | -2.17 2.17 -0.67 | 0.01 -0.01 -0.03 | 0.00 0.05", "Si6 | -2.17 -0.67 2.17 | 0.00 -0.03 0.00 | 0.00 0.05", "Si7 | 3.40 -0.67 2.02 | 0.00 0.00 0.01 | 0.00 0.01", "Si8 | 3.40 2.02 -0.67 | 0.00 0.01 0.00 | 0.00 0.01", "Si9 | 0.67 -3.40 2.02 | 0.00 0.00 0.01 | 0.00 0.01", "Si10 | 0.67 2.02 -3.40 | 0.00 0.01 0.00 | 0.00 0.01", "Si11 | -2.02 -0.67 -3.40 | -0.01 0.00 0.00 | 0.00 0.01", "Si12 | -2.02 -3.40 -0.67 | -0.01 0.00 0.00 | 0.00 0.01"]}, "curves_in_HSE06": {"columns": "x | Q in u½Å | the cell's energy in eV above its own minimum, of Se_Si–Se_Si(+2) | of Se_Si–Se_Si(+1). Brackets mark a point that the curve leaves out, as one charge's electrons are changing their state there or before it, and a dash one that wasn't obtained.", "points": ["-10.39 | -6.30 | 2.598 | –", "-7.62 | -4.62 | 1.400 | (1.635)", "-5.00 | -3.03 | 0.601 | (0.796)", "-2.42 | -1.47 | 0.141 | 0.261", "0.00 | 0.00 | 0.000 | 0.022", "0.50 | 0.30 | 0.006 | 0.006", "1.00 | 0.61 | 0.024 | 0.000", "3.49 | 2.12 | 0.288 | 0.141", "6.14 | 3.72 | 0.884 | 0.601", "8.85 | 5.36 | 1.815 | 1.399", "11.70 | 7.09 | 3.139 | 2.599"]}, "host_crystal": {"primitive_cell_Å": ["0.0000 2.7221 -2.7221", "-2.7221 -2.7221 0.0000", "0.0000 2.7221 2.7221"], "supercell_matrix": [[-3, -6, -3], [-3, 0, 3], [-3, 0, -3]], "nearest_image_Å": 16.3, "means_over_directions_in_HSE06": {"optical_permittivity": 11.22, "static_permittivity": 11.2}, "masses_of_one_band_and_valley_in_HSE06": {"electron": {"density_of_states": 0.32, "harmonic_mean": 0.26}, "hole": {"density_of_states": 0.57, "harmonic_mean": 0.22}}}, "run_times": ["HSE06 relaxation and search for lower electronic states in our DFT code, 3 runs (216 atoms): 27 to 33 s each on one H100.", "HSE06 in our DFT code: both charges' relaxations, the points of both curves, and the searches for lower electronic states (216 atoms): 232 s on one H100.", "HSE06 relaxation of the perfect supercell, and band edges in the primitive cell, in our DFT code (216 atoms): 23 s on one H200.", "HSE06 electron–phonon couplings with the band edges in our DFT code (216 atoms): 241 s on one H100.", "DD-r²SCAN in our DFT code: both charges' relaxations, the points of both curves, and the searches for lower electronic states (216 atoms): 520 s on one H100.", "DD-r²SCAN relaxation of the perfect supercell, and band edges in the primitive cell, in our DFT code (216 atoms): 22 s on one H200.", "HISS in our DFT code: both charges' relaxations, the points of both curves, and the searches for lower electronic states (216 atoms): 242 s on one H100.", "HISS relaxation of the perfect supercell, and band edges in the primitive cell, in our DFT code (216 atoms): 29 s on one H100.", "r²SCAN in our DFT code: both charges' relaxations, the points of both curves, and the searches for lower electronic states (216 atoms): 4,834 s on 32 vCPUs (Intel Xeon).", "r²SCAN relaxation of the perfect supercell, and band edges in the primitive cell, in our DFT code (216 atoms): 46 s on 32 vCPUs (AMD EPYC)."]}